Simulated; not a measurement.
{"formula": "NbNi6Zn5", "space_group": "P2/m", "property": "relaxed structure and formation energy", "method": {"name": "r²SCAN", "program": "dft", "known_error": "On alloys and other crystals with few anions or none in our tests, it missed measured formation enthalpies by 0.05 eV per atom and volumes by 1.5% on average. Its competing phases and elements may have used any of our builds. Put on one zero, their energies agreed within 0.13 meV per atom in nine of ten, but about one magnetic run in fifty ended in another state."}, "notes": ["A learned potential took the relaxation's first steps, and DFT finished it. No distortion of lower symmetry was looked for, except any that an order of spins or orbitals brings, so the crystal may be unstable against one.", "The hull is built from a list of measured and predicted phases of these elements, in the same method. Most of those were relaxed by a learned potential and then loosely by DFT, which in a few left the potential's cell as it was.", "In our tests the cohesive energies of 22 transition metals missed by 0.4 eV per atom on average, and a compound carries its elements' errors in proportion.", "The states at the Fermi level are averaged over about 0.1 eV.", "A label such as Ni1 counts that element's sites, in the structure's order.", "The formation energy is relative to bcc Nb, ferromagnetic fcc Ni and hcp Zn.", "Our list of phases has no other structure of this formula, so none was compared."], "structure": {"cell": {"a": 4.253, "b": 5.453, "c": 6.319, "beta": 98.76}, "sites": [["Nb", "1a", 0, 0, 0], ["Ni", "2j", 0.5, 0.2543, 0], ["Ni", "4o", 0.148, 0.2544, 0.3356], ["Zn", "1b", 0, 0.5, 0], ["Zn", "2m", 0.3552, 0, 0.6642], ["Zn", "2n", 0.3498, 0.5, 0.6695]], "relaxed_in": "r²SCAN", "before_relaxation": {"source": "a calculated one from the Alexandria database", "space_group": "P2/m", "cell": {"a": 4.325, "b": 5.509, "c": 6.397, "beta": 97.89}, "sites": [["Nb", "1a", 0, 0, 0], ["Ni", "2j", 0.5, 0.2546, 0], ["Ni", "4o", 0.1485, 0.2543, 0.3354], ["Zn", "1b", 0, 0.5, 0], ["Zn", "2m", 0.355, 0, 0.6651], ["Zn", "2n", 0.3491, 0.5, 0.6691]]}}, "values": {"formation_energy_eV_per_atom": -0.226, "energy_above_hull_meV_per_atom": 32, "cohesive_energy_eV_per_atom": 3.7, "band_gap_eV": 0.0, "states_at_fermi_level_per_eV_per_atom": 0.44, "unenhanced_sommerfeld_coefficient_mJ_per_K2_per_mol_of_atoms": 1.05, "density_g_per_cm3": 8.85, "volume_Å3_per_atom": 12.07, "magnetic_order": "none", "dimensions_of_bonding": 3, "is_polar": false, "nearest_neighbours_Å": {"Ni–Zn": 2.48, "Nb–Ni": 2.53}, "neighbours": {"Nb": "8 Ni (4 at 2.53 and 4 at 2.54 Å) and 4 Zn (2 at 2.73 and 2 at 2.79 Å)", "Ni1": "6 Zn (2 at 2.48, 2 at 2.51 and 2 at 2.53 Å), 2 Nb at 2.54 Å and 4 Ni (1 at 2.68, 1 at 2.77 and 2 at 2.78 Å) [cuboctahedron]", "Ni2": "7 Zn at 2.50 to 2.55 Å, 1 Nb at 2.53 Å and 4 Ni at 2.59 to 2.78 Å [cuboctahedron]", "Zn1": "8 Ni at 2.51 Å, 2 Nb at 2.73 Å and 2 Zn at 2.74 Å [cuboctahedron]", "Zn2": "8 Ni (4 at 2.53, 2 at 2.54 and 2 at 2.55 Å), 3 Zn (1 at 2.57 and 2 at 2.73 Å) and 1 Nb at 2.79 Å", "Zn3": "8 Ni at 2.48 to 2.54 Å and 4 Zn (1 at 2.66, 2 at 2.73 and 1 at 2.74 Å) [cuboctahedron]"}, "lowest_mixture_of_other_formulas": [{"formula": "NiZn", "space_group": "P4/mmm", "share_of_atoms": 0.5, "formation_energy_eV_per_atom": -0.254, "structure_is_from": "the Materials Project"}, {"formula": "NbNi5Zn2", "space_group": "I4/mmm", "share_of_atoms": 0.4, "formation_energy_eV_per_atom": -0.269, "structure_is_from": "Alexandria"}, {"formula": "NbZn2", "space_group": "P6_3/mmc", "share_of_atoms": 0.1, "formation_energy_eV_per_atom": -0.232, "structure_is_from": "the Materials Project"}], "energy_above_that_mixture_meV_per_atom": 32}, "notes_on_the_results": {"notes": ["No lower state came from starting with parallel or opposed spins."]}, "run_times": {"relaxation_and_ground_state": ["The learned potential PET-OMat, first guess at the structure, which DFT may not use (12 atoms): 15 s on 4 vCPUs (AMD EPYC).", "r²SCAN single point, 4 runs (12 atoms): from 13 s (240 k-points, light settings) to 24 s (72 k-points, spin-polarised) on 4 vCPUs (AMD EPYC), summing to 70 s.", "r²SCAN single point, 10 runs: from 13 s (12 atoms, 240 k-points, spin-polarised, light settings) to 34 s (24 atoms, 120 k-points, spin-polarised, light settings) on 16 vCPUs (AMD EPYC), summing to 3.3 min.", "r²SCAN relaxation (12 atoms, 270 k-points, 6 steps): 13 s on 16 vCPUs (AMD EPYC).", "r²SCAN single point with band energies (12 atoms, 324 k-points, bands at 449 k-points): 21 s on 16 vCPUs (AMD EPYC).", "Together these used 68 vCPU-minutes."]}}